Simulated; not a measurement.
{"formula": "Cs2KInCl5", "space_group": "Cmc2_1", "property": "Bader charges", "method": {"name": "r²SCAN+rVV10, with Bader's analysis of the density", "program": "our DFT code", "known_error": "In our tests on over 100 crystals, our DFT code's and VASP's mean charges of an element differed by 0.01 e in the median, and by about 0.3 e at most, in perchlorates, where our DFT code's match a calculation with all the electrons."}, "notes": ["Sites are numbered by element in the order of the structure's list, and are given only where an element's atoms differ by 0.05 e or more.", "A Bader charge is not an oxidation state: in a salt it's usually smaller, and in an alloy it also counts how the atoms share the space.", "Our own script averages the atoms' charges, and gives any maximum of the density on a bond between two like atoms of a non-metal or metalloid to those atoms.", "Electrons between the atoms, as in an electride, count as an atom's unless the density has a maximum there."], "values": {"mean_charges_e": {"Cs": 0.86, "K": 0.86, "In": 1.23, "Cl": -0.76}, "charges_of_unlike_sites_e": {"Cl1": -0.66, "Cl2": -0.85, "Cl3": -0.78, "Cl4": -0.79, "Cl5": -0.73}, "mean_basin_volumes_Å3": {"Cs": 37.9, "K": 21.9, "In": 21.1, "Cl": 34.8}}, "structure": {"cell": {"a": 5.069, "b": 18.283, "c": 12.728}, "sites": [["Cs", "4a", 0, 0.112, 0], ["Cs", "4a", 0, 0.1357, 0.3844], ["K", "4a", 0, 0.2166, 0.6814], ["In", "4a", 0, 0.4636, 0.2348], ["Cl", "4a", 0, 0.0424, 0.6915], ["Cl", "4a", 0, 0.2939, 0.0378], ["Cl", "4a", 0, 0.3258, 0.3235], ["Cl", "4a", 0, 0.3852, 0.69], ["Cl", "4a", 0, 0.4926, 0.9253]], "relaxed_in": "r²SCAN+rVV10", "starting_structure": "a calculated one from the Alexandria database"}, "ground_state": {"method": "r²SCAN+rVV10", "program": "our DFT code", "energy_above_hull_meV_per_atom": 98, "magnetic_order": "none"}, "run_times": {"this_property": ["Our DFT code, r²SCAN+rVV10 single point with Bader charges (18 atoms, 160 k-points): 38 s on 16 vCPUs (Intel Xeon)."]}}